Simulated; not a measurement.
{"formula": "Cr2GaN", "space_group": "P6_3/mmc", "property": "magnetic moments under pressure", "method": {"name": "r²SCAN, from cells of slightly less and more volume with the shape and atoms relaxed, at 0 K", "program": "dft", "known_error": "In our tests of r²SCAN on three strongly magnetic metals, the net moment's fall with pressure was within 12% of the measured one in two of them, but three times too small in YFe₂, and in 29 crystals whose d ln m/d ln V was 1 or more, another meta-GGA found no magnetic order in half, and typically differed by a factor of two in the rest."}, "notes": ["r²SCAN can give V, Cr or Mn moments that are too large, or that the real metal lacks, and may then make it far too soft. In one test, on ten metals in which a third or more of the atoms were of those elements and had at least 1 μB, three bulk moduli were 24 to 43% below the measured ones, and the rest within 18%.", "The remaining notes are on the crystal's structure and ground state.", "r²SCAN can give a metal moments that are too large, or that the real one lacks, and can choose the wrong order."], "caution": "The crystal's structure or ground state is in some doubt; see the notes after the results.", "structure": {"cell": {"a": 2.881, "c": 12.941}, "sites": [["Cr", "4f", "1/3", "2/3", 0.5898], ["Ga", "2c", "1/3", "2/3", 0.25], ["N", "2a", 0, 0, 0]], "relaxed_in": "r²SCAN", "starting_structure": "a calculated one from the Materials Project"}, "values": {"log_moment_slope_with_log_volume": 0.99, "hydrostatic_bulk_modulus_GPa": 151}, "ground_state": {"method": "r²SCAN", "program": "dft", "energy_above_hull_meV_per_atom": 32, "magnetic_order": "antiferromagnetic"}, "notes_on_the_results": {"notes": ["With 2% less and more volume (steps of 0.02 in ln V), and the shape and atoms relaxed, in the same magnetic order, the pressure changes by +3.16 and −2.87 GPa, which is a bulk modulus of 151 GPa. Each 1% of volume changes a by 0.36% and c by 0.27%.", "The integral of the spin density's size, which is 1.41 μB per atom, changes by −2.00% when squeezed and by +1.98% when stretched, so d ln m/d ln V is 0.99.", "The remaining notes are on the crystal's structure and ground state.", "In its magnetic order, a distortion strains the crystal by up to 3.0% and shifts atoms by up to 0.06 Å, which is averaged out in the structure that is given."]}, "run_times": {"this_property": ["r²SCAN relaxation in a fixed cell, 6 runs (16 atoms, 468 k-points, spin-polarised): from 20 s (1 step) to 40 s (3 steps) on 16 vCPUs (AMD EPYC), summing to 2.8 min."]}}